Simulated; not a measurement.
{"step": "Mo(acac)3* → Mo(CH3C(O)CC(CH3)O)(acac)2* + H*", "covered_by": "B*, 42 in the cell, or 24.0 a nm²", "abbreviations": {"acac": "acetylacetonate, C5H7O2"}, "face": "Mo(110)", "about": "Part of a network of reactions for the thermal atomic layer deposition of Mo on itself. The slab was cut from the crystal at rev-vdW-DF2's lattice (a = 3.149 Å), and is 6.7 Å thick, with its lowest 50% of atoms held. In rev-vdW-DF2's tests of this slab with Cl, CO and an adatom, a finer k-mesh than the energies' moved an energy of adsorption by up to 0.03 eV (1.5%), a wider cell (where the site was the same) by 0.02 eV (0.8%), and more held layers by 0.02 eV (0.9%), where the percentages are of those energies' mean size. ", "method": "Plane-wave PAW DFT in our DFT code. rev-vdW-DF2 made the structures and vibrations, from starts that learned potentials proposed, and r²SCAN+rVV10, optB88-vdW and RPBE are single points on those structures. optB88-vdW is close kin to rev-vdW-DF2, so their agreement shows little. RPBE has no dispersion, so it binds large fragments too weakly, to the slab and to each other. A star marks what is adsorbed. Energies are electronic, with no zero-point energy unless they say so. PET-MAD ran with D3 dispersion. The slab is Mo100, with its lowest 50 atoms held, in a cell of 1.75 nm² by 30 Å, with a dipole correction. Its k-mesh is 2×2 shifted for structures and 3×3 for energies, which are extrapolated from a Gaussian smearing of 0.2 eV. Each energy had a search for lower electronic states. rev-vdW-DF2's also tested for a magnet, and the other methods have spin only where it found one. In a bond or a structure the slab's atoms are marked (s) and the layer's (l), and z is from the slab's highest atom under the layer alone. Atoms count as bonded within 1.22 times the sum of their covalent radii plus 0.1 Å, and hollows of different stacking aren't told apart. Wavenumbers are with the slab held still, so by the reduced mass the stretch of a bond to one of its atoms is too low, by up to about half where that atom is much the lighter. The layer is held still too, so the stretch of a heavy atom's bond to one of its light atoms can be several times too low. The layer serves as the surface. Its atoms stay near their places in the lowest arrangement found in which all touch the slab, and none of the slab's moves by over about 1.8 Å. Each energy is taken against that layer alone. Whatever the equation names is added to the whole layer. Whether such a layer would form, or last at a process's temperature, isn't tested here. Each reactant and product is at its lowest found, in a cell of its own with the whole layer. But Mo(acac)3* was sought by landing the free molecule, so a lower form may lie behind a barrier. A path may pass through such a form, and the values still count from the given one.", "the_layer_alone_in_rev-vdW-DF2": {"copies_by_their_bonds": {"B to 3 Mo": 34, "B to 4 Mo": 5, "B to 1 Mo": 3}, "contacts_of_bonding_length_between_copies": {"B–B": 69}}, "search": "The learned potential PET-MAD began 18 scans and 40 guesses with the bonds half made, and refined the lowest. DFT tried 3 of its lowest paths, and a lower one may exist. Moves between sites are taken to be faster than the step.", "known_errors": ["Against 15 barriers of small molecules on Ru, Rh, Ir and NiAl, derived from measurements (three are those of functionals that match molecular beams, one of them RPBE), the mean absolute error was 0.41 eV (46% of the mean size) in rev-vdW-DF2, 0.50 (55%) in r²SCAN+rVV10, 0.35 (39%) in optB88-vdW and 0.16 (18%) in RPBE. On average rev-vdW-DF2 put the 7 from the gas 0.56 eV (77%) too low, the 5 splittings on the surface 0.29 eV (31%) too low and the 3 recombinations 0.28 eV (22%) too high. In rev-vdW-DF2, 29 differences between them of over 0.2 eV (0.87 on average) were 58% off, and 86% had the right sign. So rev-vdW-DF2 missed our pass mark (0.2 eV and 25%, with differences under 50% off and 85% right in sign). RPBE met it. Trends between faces are barely tested. No measured case had a halogen, a precursor or a large ligand, or was on Mo or a silicide.", "In all 26 whole reactions that were checked against tabulated enthalpies (of metal halides, carbonyls and RuO₄), all four methods put the way from the gaseous precursor to the film too far uphill, by a mean 1.6 to 1.9 eV a molecule (47% to 57% of the mean size). Their spread doesn't show this error, and how it's shared among the steps is unknown.", "That check is of clean faces. Among spectators only two values were checked, water's binding among O on Ru and CO's barrier to burning among O on Rh (with 0.44 of a layer, against the measured 0.5), and the mean absolute error was 0.18 eV (20% of the mean size) in rev-vdW-DF2, 0.33 (37%) in r²SCAN+rVV10, 0.18 (21%) in optB88-vdW and 0.27 (30%) in RPBE. These are too few for a pass.", "A lower arrangement may exist. A fragment that is no step's reactant has seldom had such a start.", "Of 161 random states and tops on covered faces, a search twice as long from another seed found one lower by over 0.1 eV for 29 (18%), by 1.12 eV at most, and only a higher one for 25. It found one for 1 of the 2 that had none.", "In 14 random cases with no spin in the narrower cells, VASP's r²SCAN+rVV10 gave the saddles' heights over their two ends within 0.008 eV of this program's on average (1.0% of their mean size), and 0.04 eV at worst."], "outcome": "The top is a saddle that was converged on DFT's forces, with a negative curvature along its mode. DFT relaxations from its two sides gave the structures before and after it. Those could stop at 0.05 eV/Å, so either may be a shelf and no true minimum.", "top_above_the_reactants_eV": {"covered": {"rev-vdW-DF2": 0.88, "r²SCAN+rVV10": 1.02, "optB88-vdW": 0.89, "RPBE": 0.95, "range": "0.14 eV, 15% of their mean size (0.14 eV without RPBE)"}, "clean": {"rev-vdW-DF2": 0.64, "r²SCAN+rVV10": 0.88, "optB88-vdW": 0.65, "RPBE": 0.63}}, "top_above_the_free_molecule_eV": {"covered": {"rev-vdW-DF2": -1.36, "r²SCAN+rVV10": -0.89, "optB88-vdW": -1.42, "RPBE": 1.43, "range": "2.85 eV, 224% of their mean size (0.53 eV without RPBE)", "signs": "differ, but only by RPBE's"}, "clean": {"rev-vdW-DF2": -6.19, "r²SCAN+rVV10": -6.41, "optB88-vdW": -5.86, "RPBE": -1.36}}, "rise_of_the_top_from_the_clean_face_eV": {"rev-vdW-DF2": 4.83, "r²SCAN+rVV10": 5.52, "optB88-vdW": 4.43, "RPBE": 2.79, "range": "2.73 eV, 62% of their mean size (1.09 eV without RPBE)", "signs": "agree"}, "rates": {"about": "By transition-state theory, at kT/h over the highest in free energy of the top and the two sides, with no tunnelling, diffusion or count of equivalent paths. Where two fragments meet, a constant is per site, and is to be multiplied by both coverages. The adsorbate's atoms vibrate harmonically on a rigid slab, with imaginary modes and those under 50 cm⁻¹ raised to that, which understates the entropy of what is loosely bound. They leave out the layer's own vibrations and the entropy of its arrangements. The products apart have no energy here, so no rise to them is counted.", "°C": [200, 300, 400], "forward": {"rev-vdW-DF2_zero_point_change_to_the_top_eV": -0.19, "rev-vdW-DF2_prefactor_over_the_top_at_300_°C_per_s": "6.8e+12", "log10_rate_constant_per_s": {"rev-vdW-DF2": [5.4, 6.8, 7.7], "r²SCAN+rVV10": [3.9, 5.5, 6.7], "optB88-vdW": [5.2, 6.6, 7.6], "RPBE": [4.7, 6.2, 7.2], "range": [1.5, 1.3, 1.0], "range_without_RPBE": [1.5, 1.3, 1.0]}}, "from_the_gas": {"about": "Of an ideal gas that is trapped at every collision, and then either leaves or takes this step, on 15 sites a nm².", "collisions_per_site_and_s_at_10_Pa": [4100.0, 3700.0, 3400.0], "log10_chance_per_collision": {"rev-vdW-DF2": [0.0, 0.0, -0.1], "r²SCAN+rVV10": [-0.1, -1.4, -2.6], "optB88-vdW": [0.0, 0.0, 0.0], "RPBE": [-24.3, -21.8, -20.0], "range": [24.3, 21.8, 20.0], "range_without_RPBE": [0.1, 1.4, 2.6]}}}, "in_rev-vdW-DF2": {"apart": {"Mo(acac)3*": "C to 1 B (×3)", "H*": "H to 1 B"}, "along_the_path": {"before": {"eV_against_the_top_on_the_structures_mesh": -0.86, "parting_C8–H9_Å": 1.11, "bonded": "C to 1 B (×3)"}, "top": {"eV_against_the_top_on_the_structures_mesh": 0.0, "parting_C8–H9_Å": 1.57, "bonded": "C to 1 B (×3); H to 1 B"}, "after": {"eV_against_the_top_on_the_structures_mesh": -1.04, "parting_C8–H9_Å": 3.26, "bonded": "C to 1 B (×3); H to 1 B"}}, "at_the_top": {"bonds_to_the_slab_Å": {"C8–B(l)": [1.6], "H9–B(l)": [1.47], "C10–B(l)": [1.64], "C38–B(l)": [1.64]}, "own_bonds_Å": {"C2–C6": 1.49, "Mo1–O7": 2.07, "C6–O7": 1.29, "C6–C8": 1.44, "C8–C10": 1.54, "C10–C11": 1.53, "Mo1–O15": 1.84, "C10–O15": 1.44, "C16–C20": 1.5, "Mo1–O21": 2.08, "C20–O21": 1.28, "C20–C22": 1.41, "C22–C24": 1.4, "C24–C25": 1.5, "Mo1–O29": 2.05, "C24–O29": 1.29, "C30–C34": 1.5, "Mo1–O35": 1.92, "C34–O35": 1.36, "C34–C36": 1.35, "C36–C38": 1.49, "C38–C39": 1.54, "Mo1–O43": 1.87, "C38–O43": 1.44}, "bader_charge_e": -1.22, "bader_charges_e": {"Mo1": 2.49, "C2": 0.01, "C6": 0.73, "O7": -1.12, "C8": -0.59, "C10": -0.02, "C11": 0.02, "O15": -0.95, "C16": 0.02, "C20": 0.76, "O21": -1.14, "C22": -0.04, "C24": 0.73, "C25": 0.02, "O29": -1.12, "C30": 0.04, "C34": 0.53, "O35": -1.06, "C36": -0.04, "C38": -0.0, "C39": 0.03, "O43": -0.97}, "work_function_eV": {"the_layer_alone": 5.47, "with_it": 3.88}, "moment_of_the_cell_μB": 0.73, "wavenumbers_cm-1": "1315i 34 48 52 60 66 71 79 87 94 109 113 128 156 160 166 171 182 196 203 206 211 229 230 237 250 258 264 270 278 286 317 327 343 350 364 378 400 412 435 472 475 504 530 541 549 553 607 624 637 644 649 674 722 726 775 782 846 874 878 905 934 938 940 955 959 986 997 1002 1005 1007 1012 1016 1020 1025 1026 1068 1073 1095 1110 1156 1160 1175 1276 1284 1289 1334 1342 1345 1347 1350 1353 1362 1365 1408 1418 1418 1419 1420 1423 1424 1425 1429 1433 1434 1437 1514 1530 1598 2925 2936 2938 2951 2954 2955 2990 2990 3008 3009 3009 3017 3021 3034 3036 3050 3054 3055 3064 3122", "structure_Å": "Mo1 0.00 0.00 5.35; C2 1.41 -3.91 3.93; H3 1.40 -4.39 2.94; H4 2.44 -3.63 4.21; H5 1.04 -4.64 4.67; C6 0.51 -2.72 3.96; O7 0.62 -1.94 4.98; C8 -0.43 -2.48 2.91; H9 -1.21 -3.79 2.55; C10 -1.54 -1.44 3.13; C11 -2.73 -1.96 3.94; H12 -3.15 -2.88 3.51; H13 -2.40 -2.18 4.96; H14 -3.53 -1.20 3.98; O15 -1.05 -0.31 3.88; C16 -2.77 -1.83 8.26; H17 -2.70 -2.24 9.28; H18 -3.12 -2.61 7.58; H19 -3.51 -1.02 8.24; C20 -1.45 -1.30 7.77; O21 -1.47 -0.74 6.62; C22 -0.28 -1.42 8.54; H23 -0.34 -1.92 9.51; C24 0.94 -0.86 8.16; C25 2.14 -0.93 9.05; H26 2.52 0.08 9.24; H27 2.95 -1.47 8.52; H28 1.93 -1.44 10.00; O29 1.12 -0.23 7.05; C30 -1.26 4.06 5.59; H31 -0.91 5.03 5.21; H32 -2.24 3.85 5.14; H33 -1.40 4.14 6.68; C34 -0.30 2.97 5.25; O35 -0.67 1.76 5.72; C36 0.83 3.14 4.53; H37 1.07 4.16 4.21; C38 1.78 2.10 4.05; C39 3.22 2.43 4.47; H40 3.29 2.45 5.57; H41 3.91 1.66 4.08; H42 3.52 3.41 4.07; O43 1.49 0.77 4.53; B(l) 0.06 -2.19 1.41; B(l) -1.96 -4.54 1.53; B(l) -1.75 -0.98 1.57; B(l) 1.65 2.03 2.41"}}, "notes": ["Mo(acac)3* is bound differently on the clean face (Mo to 4 Mo; H to 1 Mo (×3); C to 2 Mo; O to 1 Mo (×5); C to 1 Mo (×5); C to 3 Mo (×2)), so the two faces' values are of unlike states.", "Mo(acac)3* is taken as it lands from the gas, with no full bond from its Mo to the slab. A form with one may be much lower, and may be the one in which it lands on another face.", "The two faces' tops are bound in unlike ways, so their difference includes a change of path.", "In RPBE the reactant lies above the free molecule at this structure, so barriers and rates from that state mean little there."], "run_times": ["a search for a fragment's layers with the learned potential PET-MAD (142 atoms): 2,885 s on 16 vCPUs (AMD EPYC).", "anneals by molecular dynamics, and relaxations with a learned potential, and not DFT (142 atoms): 61 s on one shared H100.", "relaxations with a learned potential, and not DFT (142 atoms): 2 s on one shared H100.", "rev-vdW-DF2 relaxation of a slab in our DFT code, 4 runs (142 atoms): 243 to 473 s each on 16 vCPUs (AMD EPYC).", "rev-vdW-DF2 single point on a slab in our DFT code, with a search for lower electronic states, 2 runs (142 atoms): 94 to 507 s each on 16 vCPUs (AMD EPYC).", "a search for a fragment's poses with the learned potential PET-MAD (185 atoms): 3,116 s on 16 vCPUs (Intel Xeon).", "a search for a step's saddles with the learned potential PET-MAD (185 atoms): 1,700 s on 16 vCPUs (Intel Xeon).", "a run of our DFT code that needed more memory, 2 runs (142 to 185 atoms): 271 to 1,284 s each on 16 vCPUs (AMD EPYC, Intel Xeon).", "rev-vdW-DF2 search for a saddle and its ends in our DFT code, with the learned potential PET-MAD choosing the steps (185 atoms): 4,030 s on 32 vCPUs (AMD EPYC).", "rev-vdW-DF2 single point on a slab in our DFT code, with a search for lower electronic states, 2 runs (142 to 185 atoms): 409 s each on 32 vCPUs (AMD EPYC).", "r²SCAN+rVV10 single point on a slab in our DFT code, with a search for lower electronic states (142 atoms): 440 s on 16 vCPUs (AMD EPYC).", "optB88-vdW single point on a slab in our DFT code, with a search for lower electronic states (142 atoms): 183 s on 16 vCPUs (AMD EPYC).", "RPBE single point on a slab in our DFT code, with a search for lower electronic states (142 atoms): 192 s on 16 vCPUs (AMD EPYC).", "r²SCAN+rVV10 single point on a slab in our DFT code, with a search for lower electronic states (185 atoms): 619 s on 32 vCPUs (Intel Xeon).", "optB88-vdW single point on a slab in our DFT code, with a search for lower electronic states (185 atoms): 763 s on 32 vCPUs (AMD EPYC).", "RPBE single point on a slab in our DFT code, with a search for lower electronic states (185 atoms): 401 s on 32 vCPUs (AMD EPYC).", "rev-vdW-DF2 force constants of an adsorbate by finite differences in our DFT code, 8 runs (185 atoms): 3,293 to 8,337 s each on 16 vCPUs (AMD EPYC, Intel Xeon)."]}